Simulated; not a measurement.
{"material": "Au on F-terminated diamond(111)", "family": "contacts to diamond", "design": {"semiconductor": "diamond", "face": "(111)", "contact": "Au", "termination": "F"}, "name": "Au on F-terminated diamond(111)", "semiconductor": "diamond", "semiconductor_face": "(111)", "contact": "Au", "contact_structure": "fcc", "contact_space_group": "Fm-3m", "spin": "none, so any magnetic order is left out", "terminating_element": "F", "segregated_element": null, "method": "Periodic cells of alternating semiconductor and contact, each with two interfaces and its own orientation of the contact, which takes the strain. The learned potential PET-MAD chose each cell's endings and arrangement. Our DFT code then relaxed all but the semiconductor's middle in r²SCAN (PAW, 480 eV). A barrier joins r²SCAN's Fermi level to the bulk's HSE06 band edges through the electrostatic potential in that middle, with spin–orbit coupling in the valence edge. It and the interface energy are means of the cell's two interfaces. The interface energy is against the bulk semiconductor and the strained contact, whose strain energy is the learned potential's, at the chemical potentials given, which are in the middle of any range that is left free, and against the pure element for any added atoms. That with no reservoir has each cell at the potentials that favour it least, of those that the two crystals allow. A relaxation has settled once its forces are under 0.12 eV/Å and the next step promises under 0.03 eV, or once they are under 0.35 eV/Å and two steps have gained under 0.03 eV.", "check_against_measurements": {"summary": "This method failed its comparison with measurements on such contacts. Against published hole barriers of 38 contacts on bare or terminated diamond, it was 0.62 eV off (root mean square), and 0.31 eV too high on average. The difference between two contacts or terminations was 0.66 eV off, which ties with the 0.67 eV of predicting none. Compounds and interface energies are unchecked. That comparison came before terminated faces were made to keep their order, and a rerun of most of those cases was no better. The calculated gap is 5.30 eV, against a measured 5.47 (as quoted by Baumann and Nemanich, Journal of Applied Physics 83, 2072, 1998). So these values are this method's, and aren't known to be a real contact's.", "properties": {}}, "notes": ["the interface energy includes the added atoms' binding, against their own gas or crystal, so it can be negative", "every interface is clean and at 0 K; the search lets the outer 3 to 4 Å of each crystal mix, which for a reactive metal can take up most or all of the contact, as that may be only 11 Å thick", "the search is short and can miss the lowest arrangement, and the barriers have no image lowering or band bending", "the k-mesh is shifted to leave out the zone's centre, so states at a band's very edge aren't sampled; a negative barrier means that the Fermi level lies in the band, and its size is rough", "VASP supplied the band edges' small steps from the k-mesh to the true extrema, and the spin–orbit shift", "each face has one terminating atom for each of its outer atoms, and the search favoured arrangements that keep that layer on it under the contact"], "electron_barrier_eV": 1.5, "hole_barrier_eV": 3.79, "hse06_band_gap_eV": 5.3, "interface_energy_J_per_m2": -4.8, "interface_energy_with_no_reservoir_J_per_m2": -4.8, "values_are": "means over the cells", "cells_without_a_result": 0, "barrier_standard_error_eV": 0.16, "barrier_standard_error_is": "from the 0.23 eV by which such a contact's cells usually scatter", "chemical_potentials_against_the_elements_eV": {"C": 0.0, "Au": 0.0}, "cells": [{"contact_face": "(111)", "contact_strains_percent": [-0.3, -0.3], "area_angstrom2": 22.0, "formula": "C88Au18F8", "electron_barrier_eV": 1.59, "hole_barrier_eV": 3.7, "interface_energy_J_per_m2": -4.92, "k_mesh": [6, 6, 1], "largest_force_eV_per_angstrom": 0.157, "relaxation_settled": true, "thickest_mixed_layer_angstrom": 0.0, "contact_atoms": 18, "contact_atoms_over_3.6_angstrom_from_the_semiconductors": 18, "structure_from_the_learned_potential": {"lattice_angstrom": [[5.035, 0.0, 0.0], [-2.518, 4.361, 0.0], [-0.939, -0.22, 42.127]], "species": ["Au", "Au", "Au", "Au", "Au", "Au", "F", "F", "F", "F", "C", "C", "C", "C", "C", "C", "C", "C", "C", "C", "C", "C", "C", "C", "C", "C", "C", "C", "C", "C", "C", "C", "C", "C", "C", "C", "C", "C", "C", "C", "C", "C", "C", "C", "C", "C", "C", "C", "C", "C", "C", "C", "C", "C", "C", "C", "C", "C", "C", "C", "C", "C", "C", "C", "C", "C", "C", "C", "C", "C", "C", "C", "C", "C", "C", "C", "C", "C", "C", "C", "C", "C", "C", "C", "C", "C", "C", "C", "C", "C", "C", "C", "C", "C", "C", "C", "C", "C", "F", "F", "F", "F", "Au", "Au", "Au", "Au", "Au", "Au", "Au", "Au", "Au", "Au", "Au", "Au"], "cartesian_positions_angstrom": [[2.999, 3.736, -17.419], [0.481, 2.282, -17.419], [2.999, 0.828, -17.419], [3.841, 2.284, -14.979], [1.323, 3.737, -14.975], [1.323, 0.83, -14.974], [-1.256, 2.178, -11.884], [1.263, 2.182, -11.89], [2.521, -0.002, -11.886], [0.004, -0.002, -11.886], [-1.258, 2.178, -10.522], [1.26, 2.176, -10.524], [0.003, 4.359, -10.522], [-2.514, 4.357, -10.523], [3.778, 0.726, -10.016], [2.518, 2.904, -10.017], [0.001, 2.905, -10.02], [1.26, 0.725, -10.015], [3.779, 0.725, -8.476], [2.519, 2.906, -8.477], [0.002, 2.908, -8.478], [1.262, 0.724, -8.477], [2.519, 1.452, -7.961], [0.001, 1.454, -7.964], [-1.256, 3.632, -7.962], [1.26, 3.634, -7.965], [2.52, 1.454, -6.417], [0.002, 1.452, -6.42], [-1.257, 3.636, -6.419], [1.26, 3.634, -6.422], [2.521, 0.0, -5.908], [3.781, 2.181, -5.91], [0.001, -0.0, -5.906], [1.26, 2.181, -5.908], [5.036, 0.0, -4.365], [2.52, 0.001, -4.366], [1.26, 2.182, -4.366], [3.778, 2.18, -4.366], [1.261, 0.728, -3.858], [0.002, 2.908, -3.854], [3.778, 0.726, -3.854], [2.518, 2.906, -3.855], [1.259, 0.727, -2.313], [0.0, 2.907, -2.313], [3.777, 0.727, -2.313], [2.518, 2.907, -2.313], [2.518, 1.454, -1.799], [1.259, 3.634, -1.799], [0.0, 1.454, -1.799], [-1.259, 3.634, -1.799], [2.518, 1.454, -0.257], [1.259, 3.634, -0.257], [0.0, 1.454, -0.257], [-1.259, 3.634, -0.257], [-1.259, 2.18, 0.257], [-2.518, 4.361, 0.257], [1.259, 2.18, 0.257], [0.0, 4.361, 0.257], [-1.259, 2.18, 1.799], [-2.518, 4.361, 1.799], [1.259, 2.18, 1.799], [0.0, 4.361, 1.799], [0.0, 2.907, 2.313], [1.259, 0.727, 2.313], [2.518, 2.907, 2.313], [3.777, 0.727, 2.313], [0.001, 2.904, 3.857], [1.257, 0.724, 3.858], [2.516, 2.904, 3.853], [3.778, 0.721, 3.861], [2.514, 1.452, 4.367], [0.001, 1.452, 4.369], [1.259, 3.628, 4.371], [-1.262, 3.632, 4.367], [-0.006, 1.45, 5.908], [2.514, 1.449, 5.909], [1.253, 3.629, 5.909], [-1.263, 3.632, 5.911], [-0.006, -0.003, 6.421], [-1.262, 2.177, 6.42], [1.256, 2.176, 6.422], [-0.001, 4.358, 6.423], [-2.52, 4.361, 7.964], [-1.26, 2.175, 7.961], [2.519, -0.001, 7.967], [1.258, 2.178, 7.961], [1.26, 0.725, 8.477], [3.777, 0.723, 8.477], [0.001, 2.901, 8.478], [2.516, 2.904, 8.478], [1.262, 0.725, 10.018], [3.777, 0.724, 10.016], [0.003, 2.904, 10.019], [2.521, 2.906, 10.018], [0.002, 1.447, 10.518], [2.519, 1.451, 10.524], [-1.256, 3.631, 10.524], [1.26, 3.63, 10.524], [0.005, 1.455, 11.887], [-1.254, 3.631, 11.89], [2.526, 1.452, 11.895], [1.262, 3.63, 11.888], [3.757, 0.597, 15.02], [1.239, 2.051, 15.021], [-1.278, 3.504, 15.025], [-0.445, 2.054, 17.467], [2.073, 0.601, 17.467], [2.072, 3.508, 17.467], [2.908, 2.059, 19.884], [0.39, 3.512, 19.884], [0.39, 0.605, 19.884], [-1.293, 3.514, 22.292], [3.743, 0.607, 22.292], [1.225, 2.06, 22.292]]}, "structure_relaxed_in_r2scan": {"lattice_angstrom": [[5.035, 0.0, 0.0], [-2.518, 4.361, 0.0], [-0.924, -0.203, 42.227]], "species": ["Au", "Au", "Au", "Au", "Au", "Au", "F", "F", "F", "F", "C", "C", "C", "C", "C", "C", "C", "C", "C", "C", "C", "C", "C", "C", "C", "C", "C", "C", "C", "C", "C", "C", "C", "C", "C", "C", "C", "C", "C", "C", "C", "C", "C", "C", "C", "C", "C", "C", "C", "C", "C", "C", "C", "C", "C", "C", "C", "C", "C", "C", "C", "C", "C", "C", "C", "C", "C", "C", "C", "C", "C", "C", "C", "C", "C", "C", "C", "C", "C", "C", "C", "C", "C", "C", "C", "C", "C", "C", "C", "C", "C", "C", "C", "C", "C", "C", "C", "C", "F", "F", "F", "F", "Au", "Au", "Au", "Au", "Au", "Au", "Au", "Au", "Au", "Au", "Au", "Au"], "cartesian_positions_angstrom": [[3.002, 3.744, -17.542], [0.486, 2.29, -17.542], [3.002, 0.836, -17.542], [3.838, 2.284, -15.134], [1.32, 3.737, -15.128], [1.32, 0.83, -15.128], [-1.264, 2.186, -11.884], [1.265, 2.183, -11.886], [2.516, -0.002, -11.882], [0.003, -0.009, -11.886], [-1.258, 2.18, -10.522], [1.259, 2.179, -10.525], [-0.0, 4.36, -10.522], [-2.516, 4.361, -10.525], [3.778, 0.726, -10.02], [2.517, 2.907, -10.024], [0.001, 2.906, -10.02], [1.259, 0.727, -10.019], [3.777, 0.727, -8.474], [2.518, 2.907, -8.478], [0.0, 2.907, -8.474], [1.26, 0.726, -8.472], [2.519, 1.455, -7.961], [0.0, 1.454, -7.96], [-1.259, 3.633, -7.96], [1.26, 3.634, -7.962], [2.518, 1.453, -6.42], [0.002, 1.454, -6.42], [-1.258, 3.635, -6.42], [1.259, 3.634, -6.421], [2.519, 0.0, -5.905], [3.777, 2.18, -5.909], [0.0, -0.0, -5.907], [1.26, 2.181, -5.906], [5.036, 0.0, -4.367], [2.518, 0.0, -4.366], [1.26, 2.181, -4.366], [3.778, 2.18, -4.369], [1.259, 0.727, -3.853], [0.0, 2.907, -3.853], [3.778, 0.727, -3.853], [2.519, 2.907, -3.853], [1.259, 0.727, -2.313], [0.0, 2.907, -2.313], [3.777, 0.727, -2.313], [2.518, 2.907, -2.313], [2.518, 1.454, -1.799], [1.259, 3.634, -1.799], [0.0, 1.454, -1.799], [-1.259, 3.634, -1.799], [2.518, 1.454, -0.257], [1.259, 3.634, -0.257], [0.0, 1.454, -0.257], [-1.259, 3.634, -0.257], [-1.259, 2.18, 0.257], [-2.518, 4.361, 0.257], [1.259, 2.18, 0.257], [0.0, 4.361, 0.257], [-1.259, 2.18, 1.799], [-2.518, 4.361, 1.799], [1.259, 2.18, 1.799], [0.0, 4.361, 1.799], [0.0, 2.907, 2.313], [1.259, 0.727, 2.313], [2.518, 2.907, 2.313], [3.777, 0.727, 2.313], [-0.001, 2.906, 3.854], [1.258, 0.725, 3.853], [2.517, 2.905, 3.853], [3.776, 0.725, 3.853], [2.517, 1.451, 4.368], [-0.001, 1.452, 4.367], [1.259, 3.632, 4.367], [-1.26, 3.632, 4.367], [-0.002, 1.452, 5.907], [2.518, 1.452, 5.909], [1.258, 3.632, 5.907], [-1.26, 3.631, 5.907], [-0.001, -0.002, 6.42], [-1.26, 2.178, 6.423], [1.258, 2.178, 6.421], [-0.001, 4.358, 6.42], [-2.517, 4.36, 7.961], [-1.258, 2.178, 7.964], [2.52, -0.001, 7.961], [1.26, 2.179, 7.962], [1.26, 0.725, 8.474], [3.778, 0.725, 8.478], [0.002, 2.906, 8.475], [2.519, 2.906, 8.475], [1.261, 0.726, 10.02], [3.778, 0.726, 10.024], [0.002, 2.906, 10.022], [2.52, 2.907, 10.021], [0.002, 1.453, 10.524], [2.519, 1.453, 10.525], [-1.257, 3.633, 10.524], [1.26, 3.633, 10.525], [-0.008, 1.456, 11.884], [-1.249, 3.629, 11.886], [2.529, 1.449, 11.886], [1.253, 3.639, 11.885], [3.752, 0.597, 15.144], [1.234, 2.05, 15.144], [-1.283, 3.503, 15.15], [-0.453, 2.042, 17.559], [2.065, 0.589, 17.559], [2.064, 3.496, 17.559], [2.905, 2.053, 19.934], [0.387, 3.507, 19.933], [0.387, 0.6, 19.933], [-1.283, 3.527, 22.309], [3.752, 0.619, 22.309], [1.234, 2.073, 22.309]]}}, {"contact_face": "(100)", "contact_strains_percent": [5.7, 1.8], "area_angstrom2": 27.4, "formula": "C100Au21F10", "electron_barrier_eV": 1.41, "hole_barrier_eV": 3.88, "interface_energy_J_per_m2": -4.68, "k_mesh": [6, 4, 1], "largest_force_eV_per_angstrom": 0.224, "relaxation_settled": true, "thickest_mixed_layer_angstrom": 0.0, "contact_atoms": 21, "contact_atoms_over_3.6_angstrom_from_the_semiconductors": 21, "structure_from_the_learned_potential": {"lattice_angstrom": [[0.0, 4.361, 0.0], [-6.294, -2.18, 0.0], [-0.454, -0.17, 39.129]], "species": ["Au", "Au", "Au", "Au", "Au", "Au", "F", "F", "F", "F", "F", "C", "C", "C", "C", "C", "C", "C", "C", "C", "C", "C", "C", "C", "C", "C", "C", "C", "C", "C", "C", "C", "C", "C", "C", "C", "C", "C", "C", "C", "C", "C", "C", "C", "C", "C", "C", "C", "C", "C", "C", "C", "C", "C", "C", "C", "C", "C", "C", "C", "C", "C", "C", "C", "C", "C", "C", "C", "C", "C", "C", "C", "C", "C", "C", "C", "C", "C", "C", "C", "C", "C", "C", "C", "C", "C", "C", "C", "C", "C", "C", "C", "C", "C", "C", "C", "C", "C", "C", "C", "C", "C", "C", "C", "C", "C", "C", "C", "C", "C", "C", "F", "F", "F", "F", "F", "Au", "Au", "Au", "Au", "Au", "Au", "Au", "Au", "Au", "Au", "Au", "Au", "Au", "Au", "Au"], "cartesian_positions_angstrom": [[-2.507, 0.483, -16.651], [-4.606, 2.659, -16.65], [-0.409, 2.659, -16.65], [-0.405, 0.482, -14.75], [-2.504, 2.67, -14.751], [-4.601, 0.481, -14.75], [-2.524, 0.003, -11.896], [-3.781, 2.181, -11.892], [-5.041, -0.002, -11.889], [-1.259, 2.179, -11.889], [0.006, -0.006, -11.89], [-2.519, 0.003, -10.518], [-5.037, 0.002, -10.514], [-3.78, 2.178, -10.514], [-1.26, 2.179, -10.515], [0.001, 4.361, -10.516], [-5.038, -1.453, -10.018], [-3.779, 0.725, -10.013], [-2.521, 2.907, -10.018], [-1.259, 0.727, -10.015], [-0.003, 2.906, -10.015], [-2.52, 2.906, -8.474], [-3.778, 0.724, -8.473], [-1.262, 0.722, -8.473], [-5.038, -1.457, -8.477], [-0.005, 2.906, -8.473], [-2.52, 1.452, -7.962], [-0.003, 1.451, -7.962], [-5.038, 1.451, -7.961], [-3.78, -0.73, -7.961], [-1.262, 3.63, -7.96], [-2.519, 1.453, -6.421], [-3.78, -0.729, -6.418], [-0.003, 1.452, -6.417], [-5.036, 1.45, -6.419], [-1.262, 3.631, -6.419], [-2.52, -0.001, -5.907], [-1.262, 2.177, -5.907], [-5.039, -0.004, -5.904], [-3.778, 2.176, -5.907], [-0.001, 4.357, -5.907], [-2.521, -0.002, -4.367], [-6.296, -2.184, -4.366], [-1.263, 2.178, -4.366], [-3.779, 2.178, -4.365], [-5.038, -0.002, -4.364], [-5.038, -1.456, -3.853], [-2.52, 2.907, -3.854], [-3.778, 0.723, -3.853], [-0.004, 2.904, -3.852], [-1.261, 0.723, -3.855], [-5.036, -1.454, -2.313], [-2.518, 2.907, -2.313], [-3.777, 0.727, -2.313], [0.0, 2.907, -2.313], [-1.259, 0.727, -2.313], [-3.777, -0.727, -1.799], [-1.259, 3.634, -1.799], [-2.518, 1.454, -1.799], [-5.036, 1.454, -1.799], [0.0, 1.454, -1.799], [-3.777, -0.727, -0.257], [-1.259, 3.634, -0.257], [-2.518, 1.454, -0.257], [-5.036, 1.454, -0.257], [0.0, 1.454, -0.257], [-2.518, 0.0, 0.257], [0.0, 0.0, 0.257], [-1.259, 2.18, 0.257], [-3.777, 2.18, 0.257], [-5.036, 0.0, 0.257], [-2.518, 0.0, 1.799], [0.0, 0.0, 1.799], [-1.259, 2.18, 1.799], [-3.777, 2.18, 1.799], [-5.036, 0.0, 1.799], [-1.259, 0.727, 2.313], [-5.036, -1.454, 2.313], [0.0, 2.907, 2.313], [-2.518, 2.907, 2.313], [-3.777, 0.727, 2.313], [-1.252, 0.723, 3.855], [-5.03, -1.46, 3.855], [0.006, 2.901, 3.854], [-2.512, 2.902, 3.853], [-3.772, 0.72, 3.854], [-1.253, 3.629, 4.367], [-3.772, -0.734, 4.366], [-5.03, 1.448, 4.365], [-2.513, 1.448, 4.363], [0.006, 1.449, 4.364], [-1.253, 3.628, 5.906], [-3.769, -0.732, 5.906], [-2.513, 1.45, 5.905], [-5.03, 1.449, 5.907], [0.005, 1.447, 5.905], [-2.512, -0.006, 6.418], [-1.253, 2.175, 6.418], [-3.771, 2.175, 6.418], [-5.031, -0.008, 6.418], [0.003, -0.007, 6.42], [-2.506, -0.007, 7.962], [-1.25, 2.173, 7.964], [-5.028, -0.01, 7.962], [-3.768, 2.175, 7.963], [0.007, 4.35, 7.966], [-1.251, 0.719, 8.464], [-2.509, 2.9, 8.46], [0.009, 2.897, 8.464], [-5.026, -1.465, 8.464], [-3.769, 0.718, 8.459], [-1.261, 0.727, 9.838], [-2.503, 2.908, 9.837], [-3.769, 0.715, 9.835], [-5.023, -1.468, 9.84], [-6.289, 0.721, 9.841], [-0.86, 0.308, 12.706], [-5.058, 0.299, 12.707], [-2.962, 2.488, 12.707], [-2.962, 0.308, 14.608], [-0.865, 2.489, 14.608], [-5.061, 2.484, 14.609], [-0.867, 0.308, 16.582], [-5.062, 0.307, 16.582], [-2.964, 2.489, 16.582], [-0.866, 2.489, 18.542], [-5.062, 2.488, 18.542], [-2.964, 0.308, 18.542], [-0.865, 0.308, 20.503], [-5.061, 0.308, 20.503], [-2.963, 2.49, 20.503]]}, "structure_relaxed_in_r2scan": {"lattice_angstrom": [[0.0, 4.361, 0.0], [-6.294, -2.18, 0.0], [-0.459, -0.217, 39.721]], "species": ["Au", "Au", "Au", "Au", "Au", "Au", "F", "F", "F", "F", "F", "C", "C", "C", "C", "C", "C", "C", "C", "C", "C", "C", "C", "C", "C", "C", "C", "C", "C", "C", "C", "C", "C", "C", "C", "C", "C", "C", "C", "C", "C", "C", "C", "C", "C", "C", "C", "C", "C", "C", "C", "C", "C", "C", "C", "C", "C", "C", "C", "C", "C", "C", "C", "C", "C", "C", "C", "C", "C", "C", "C", "C", "C", "C", "C", "C", "C", "C", "C", "C", "C", "C", "C", "C", "C", "C", "C", "C", "C", "C", "C", "C", "C", "C", "C", "C", "C", "C", "C", "C", "C", "C", "C", "C", "C", "C", "C", "C", "C", "C", "C", "F", "F", "F", "F", "F", "Au", "Au", "Au", "Au", "Au", "Au", "Au", "Au", "Au", "Au", "Au", "Au", "Au", "Au", "Au"], "cartesian_positions_angstrom": [[-2.504, 0.513, -17.059], [-4.602, 2.698, -17.056], [-0.405, 2.697, -17.056], [-0.409, 0.517, -15.167], [-2.504, 2.692, -15.163], [-4.599, 0.519, -15.166], [-2.523, 0.012, -11.902], [-3.786, 2.175, -11.905], [-5.034, 0.003, -11.907], [-1.258, 2.171, -11.901], [0.0, 0.004, -11.904], [-2.523, 0.004, -10.537], [-5.038, 0.004, -10.541], [-3.778, 2.182, -10.54], [-1.262, 2.178, -10.535], [-0.002, 4.363, -10.537], [-5.036, -1.45, -10.039], [-3.781, 0.73, -10.035], [-2.52, 2.91, -10.036], [-1.262, 0.724, -10.03], [-0.003, 2.909, -10.034], [-2.521, 2.907, -8.488], [-3.78, 0.726, -8.488], [-1.261, 0.727, -8.484], [-5.04, -1.453, -8.492], [-0.002, 2.905, -8.487], [-2.521, 1.453, -7.974], [-0.002, 1.453, -7.974], [-5.038, 1.455, -7.976], [-3.781, -0.728, -7.975], [-1.26, 3.633, -7.976], [-2.52, 1.454, -6.431], [-3.778, -0.727, -6.432], [-0.002, 1.454, -6.432], [-5.036, 1.454, -6.433], [-1.262, 3.635, -6.432], [-2.52, 0.001, -5.915], [-1.26, 2.181, -5.913], [-5.037, -0.0, -5.915], [-3.778, 2.181, -5.913], [-0.001, 4.361, -5.914], [-2.519, -0.001, -4.373], [-6.296, -2.182, -4.372], [-1.261, 2.178, -4.37], [-3.779, 2.179, -4.371], [-5.038, -0.002, -4.371], [-5.038, -1.456, -3.855], [-2.52, 2.907, -3.855], [-3.778, 0.725, -3.856], [-0.001, 2.906, -3.854], [-1.26, 0.724, -3.855], [-5.036, -1.454, -2.313], [-2.518, 2.907, -2.313], [-3.777, 0.727, -2.313], [0.0, 2.907, -2.313], [-1.259, 0.727, -2.313], [-3.777, -0.727, -1.799], [-1.259, 3.634, -1.799], [-2.518, 1.454, -1.799], [-5.036, 1.454, -1.799], [0.0, 1.454, -1.799], [-3.777, -0.727, -0.257], [-1.259, 3.634, -0.257], [-2.518, 1.454, -0.257], [-5.036, 1.454, -0.257], [0.0, 1.454, -0.257], [-2.518, 0.0, 0.257], [0.0, 0.0, 0.257], [-1.259, 2.18, 0.257], [-3.777, 2.18, 0.257], [-5.036, 0.0, 0.257], [-2.518, 0.0, 1.799], [0.0, 0.0, 1.799], [-1.259, 2.18, 1.799], [-3.777, 2.18, 1.799], [-5.036, 0.0, 1.799], [-1.259, 0.727, 2.313], [-5.036, -1.454, 2.313], [0.0, 2.907, 2.313], [-2.518, 2.907, 2.313], [-3.777, 0.727, 2.313], [-1.256, 0.726, 3.855], [-5.034, -1.455, 3.854], [0.003, 2.907, 3.855], [-2.515, 2.905, 3.854], [-3.775, 0.724, 3.854], [-1.257, 3.633, 4.368], [-3.774, -0.729, 4.369], [-5.032, 1.453, 4.369], [-2.516, 1.452, 4.368], [0.003, 1.453, 4.368], [-1.256, 3.633, 5.91], [-3.775, -0.728, 5.911], [-2.517, 1.453, 5.91], [-5.032, 1.453, 5.911], [0.003, 1.453, 5.911], [-2.515, -0.0, 6.423], [-1.257, 2.179, 6.422], [-3.774, 2.18, 6.428], [-5.033, 0.0, 6.426], [0.003, -0.001, 6.423], [-2.516, -0.003, 7.969], [-1.255, 2.178, 7.969], [-5.031, -0.005, 7.973], [-3.774, 2.179, 7.974], [0.003, 4.356, 7.97], [-1.255, 0.724, 8.47], [-2.513, 2.905, 8.471], [0.004, 2.903, 8.474], [-5.034, -1.458, 8.476], [-3.773, 0.725, 8.474], [-1.25, 0.726, 9.837], [-2.51, 2.903, 9.836], [-3.775, 0.726, 9.839], [-5.04, -1.46, 9.842], [-6.294, 0.722, 9.84], [-0.863, 0.288, 13.023], [-5.062, 0.292, 13.017], [-2.967, 2.467, 13.022], [-2.964, 0.289, 14.905], [-0.866, 2.47, 14.905], [-5.061, 2.472, 14.908], [-0.866, 0.293, 16.845], [-5.061, 0.293, 16.845], [-2.962, 2.473, 16.845], [-0.865, 2.476, 18.782], [-5.061, 2.476, 18.782], [-2.963, 0.296, 18.783], [-0.864, 0.299, 20.721], [-5.062, 0.299, 20.721], [-2.963, 2.478, 20.721]]}}], "run_times": ["structure search with the learned potential PET-MAD, 2 runs (114 to 131 atoms): 908 to 1,391 s each on 16 vCPUs (AMD EPYC).", "r²SCAN relaxation in our DFT code, 2 runs (114 to 131 atoms): 240 to 487 s each on 16 vCPUs (Intel Xeon).", "r²SCAN single point in our DFT code, 2 runs (114 to 131 atoms): 262 to 277 s each on 16 vCPUs (AMD EPYC)."]}